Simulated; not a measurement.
{"formula": "MgRh6Zn", "space_group": "C2/m", "property": "electric field gradients and quadrupole couplings", "method": {"name": "r²SCAN", "program": "dft", "known_error": "In our tests on 74 crystals, 83 quadrupole couplings of various elements lay typically 10% from the measured ones, and within 25% four times in five, though small ones can be far off."}, "notes": ["The gradients are for atoms at rest. Vzz is the tensor's principal value of largest size. A coupling is the size of eQVzz/h, for the isotope's tabulated quadrupole moment Q (Stone, IAEA, INDC(NDS)-0833, 2021). A site's number counts its element's sites in the structure's order."], "caution": "Some of these results are doubtful; see the notes after them.", "structure": {"cell": {"a": 8.524, "b": 3.814, "c": 7.63, "beta": 116.6}, "sites": [["Mg", "2a", 0, 0, 0], ["Rh", "4i", 0.2492, 0, 0.8726], ["Rh", "4i", 0.2504, 0, 0.3768], ["Rh", "4i", 0.4991, 0, 0.254], ["Zn", "2c", 0, 0, 0.5]], "relaxed_in": "r²SCAN", "starting_structure": "a calculated one from the Alexandria database"}, "values": {"sites": {"Mg": {"Vzz_1e21_V_per_m2": 0.11, "asymmetry": 0.41, "isotope": "25Mg", "quadrupole_coupling_size_MHz": 0.516, "highest_NQR_line_MHz": 0.15}, "Rh1": {"Vzz_1e21_V_per_m2": -0.55, "asymmetry": 0.18}, "Rh2": {"Vzz_1e21_V_per_m2": 0.59, "asymmetry": 1.0}, "Rh3": {"Vzz_1e21_V_per_m2": -1.49, "asymmetry": 0.01}, "Zn": {"Vzz_1e21_V_per_m2": 0.54, "asymmetry": 0.31, "Vzz_axis": "at 85° to its shortest bond (to Rh)", "isotope": "67Zn", "quadrupole_coupling_size_MHz": 1.59, "highest_NQR_line_MHz": 0.47}}}, "ground_state": {"method": "r²SCAN", "program": "dft", "energy_above_hull_meV_per_atom": 36, "magnetic_order": "none"}, "notes_on_the_results": {"notes": ["At Mg, Rh1, Rh2 and Rh3, a coarser mesh of k-points may change the gradient by up to a quarter, or by 0.04 × 10²¹ V/m² where it is small.", "Where the asymmetry is near 1, Vzz's sign and axis say little."]}, "run_times": {"this_property": ["r²SCAN single point with electric field gradients, 2 runs (8 atoms): 24 s (1,944 k-points) and 47 s (3,872 k-points) on 16 vCPUs (AMD EPYC)."]}}